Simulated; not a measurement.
{"formula": "NdRe2", "space_group": "P6_3/mmc", "property": "surface energy and work function", "of": {"face": "(1 0 -1 1)", "terminations": ["Re, with NdRe at 0.41 Å beneath it as cut", "NdRe, with Nd at 0.73 Å beneath it as cut"]}, "method": {"name": "r²SCAN on a slab", "program": "our DFT code", "known_error": "In our r²SCAN tests, work functions were 0.2 eV too low on average and up to 0.7 (37 faces of 16 crystals), and five elements' mean surface energies within 21% of measurement; compounds' are untested."}, "notes": ["The surface stress is rough: in our test on one face of a metal, it went from 0.8 to 1.9 N/m with the mesh and the thickness.", "The slab's two sides differ, so its energy and stress are their means, and any pair of numbers is in the order of the terminations.", "The slab is bare and stoichiometric. A learned potential (PET-OMat) chose its cut and starting positions, from which r²SCAN relaxed it, with its middle held. A reconstruction may have been missed, and no other thickness was tried.", "The values leave out spin–orbit coupling.", "The remaining notes are on the crystal's structure and ground state.", "Nd is calculated as trivalent, with its 4f electrons held in the core, so their moment and levels are left out. Its PAW file is pslibrary's, regenerated with an added f projector that was set by agreement with VASP.", "The ground state's values with spin–orbit coupling are our DFT code's without it, plus the changes that VASP finds in r²SCAN, since our DFT code can't add it with our PAW files that hold 4f electrons in the core."], "values": {"mean_surface_energy_J_per_m2": 1.96, "work_function_eV": [2.92, 2.69], "mean_tensile_surface_stress_averaged_over_directions_N_per_m": 2.7, "outer_atoms_move_out_from_slab_middle_A": [{"Re": -0.33}, {"Nd": 0.1, "Re": -0.31}]}, "structure": {"cell": {"a": 5.497, "c": 8.908}, "sites": [["Nd", "4f", "1/3", "2/3", 0.0622], ["Re", "2a", 0, 0, 0], ["Re", "6h", 0.8303, 0.6606, 0.25]], "relaxed_in": "r²SCAN", "starting_structure": "a calculated one from the Materials Project", "slab": {"atoms": 36, "thickness_A": 12.6, "surface_cell": {"a": 5.5, "b": 10.47, "gamma": 74.8}}}, "ground_state": {"method": "r²SCAN", "program": "our DFT code", "energy_above_hull_meV_per_atom": 21, "magnetic_order_without_4f_moments": "none"}, "notes_on_the_results": {"notes": ["The cut breaks 30.6 Nd–Re (3.22 Å), 16.2 Re–Re (2.75 to 2.80 Å) and 9.0 Nd–Nd (3.35 to 3.36 Å) bonds per nm², for the two new faces together.", "Another cut of this face gives 1.92 J/m²."]}, "run_times": {"this_property": ["The learned potential PET-OMat, first guess at the structure, which DFT may not use (12 atoms): 10 s on 4 vCPUs (AMD EPYC).", "The learned potential PET-OMat, screening and relaxations of candidate slabs, 3 runs (at most 112 atoms): from 75 s (1 face) to 6.6 min (12 faces) on 16 vCPUs (AMD EPYC), summing to 9.2 min.", "Our DFT code, r²SCAN relaxation in a fixed cell, 5 runs (cell with vacuum): from 22 s (24 atoms, 49 k-points, 5 steps) to 8.9 min (72 atoms, 16 k-points, 13 steps) on 16 vCPUs, summing to 13 min.", "Our DFT code, r²SCAN single point, 9 runs: from 21 s (24 atoms, 100 k-points, cell with vacuum) to 3.0 min (72 atoms, 30 k-points, cell with vacuum) on 16 vCPUs (AMD EPYC), summing to 9.8 min.", "Our DFT code, r²SCAN single point (12 atoms, 800 k-points): 21 s on 4 vCPUs (AMD EPYC).", "Together these used 8.5 vCPU-hours.", "These runs were for 5 cuts of its faces together."]}}